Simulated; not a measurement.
{"formula": "NbPtZn", "space_group": "Immm", "property": "orbital make-up of the electronic states", "method": {"name": "r²SCAN, with Löwdin's projections of the states", "program": "our DFT code", "known_error": "In our tests on 61 crystals, our DFT code and VASP agreed within 0.05 eV on a centre and 1 point on a share nine times in ten, but another choice of orbitals often changes a share by 10 to 60% of itself, and typically moves a centre by 0.1 eV, or by 0.3 for an early metal's d and 0.7 for a metal's p."}, "notes": ["Our DFT code projects the states on free atoms' orbitals, made orthogonal by Löwdin's method, and our own script averages over energy, so counts and shares are approximate.", "A shell's centre is the mean energy of the middle 80% of its filled states, over all its element's atoms, and its marks are the means around their 10% and 90% points. Its count includes its share of the bonds, so a formally empty shell has one too.", "In our tests against measurement (in arXiv:1505.05245 and arXiv:2007.11150), r²SCAN put the d states of Zn and Cd 1.6 to 3.2 eV too high.", "Energies are from the Fermi level, and states are counted down to −12 eV, or −17 for Nb 4d and Zn 3d. A shell may have gaps between its marks, so its centre is a mean and needn't be a level. Weight in a distant band can pull a mark far out, and the centre too.", "Densities of states are of both spins, and are converged to about 5%, except beside narrow peaks and in dips. Those at the Fermi level are averaged over about 0.1 eV, so beside a steep edge they take in its tail.", "The rest of the states lies in shells that aren't named, such as most elements' outer s, or in no orbital, as between the atoms. Most metals' empty p shells aren't projected on, so their neighbours' counts and shares take in part of that weight.", "These states are calculated without spin–orbit coupling, which would split Pt 5d."], "caution": "The crystal's structure or ground state is in some doubt; see the notes after the results.", "values": {"filled_shells": {"Nb 4d": {"electrons_per_atom": 4.5, "centre_eV": -2.72, "lower_mark_eV": -6.3, "upper_mark_eV": -0.7}, "Pt 5d": {"electrons_per_atom": 9.0, "centre_eV": -4.07, "lower_mark_eV": -6.2, "upper_mark_eV": -2.2}, "Zn 3d": {"electrons_per_atom": 9.9, "centre_eV": -7.78, "lower_mark_eV": -8.1, "upper_mark_eV": -6.9}}, "states_at_the_fermi_level_per_eV_per_atom": 0.34, "mean_states_per_eV_per_atom_in_ranges_from_the_fermi_level": {"−1.5 to 0 eV": 0.5, "−0.3 to 0 eV": 0.27, "0 to 0.3 eV": 0.52, "0 to 1.5 eV": 0.64}, "shares_at_the_fermi_level_percent": {"Nb 4d": 73, "Pt 5d": 12, "Zn 3d": 1, "the rest": 14}, "states_at_the_fermi_level_per_eV_per_atom_of_its_element": {"Nb 4d": 0.75, "Pt 5d": 0.12, "Zn 3d": 0.013}}, "structure": {"cell": {"a": 4.421, "b": 5.286, "c": 7.844}, "sites": [["Nb", "4g", 0, 0.2534, 0], ["Pt", "4i", 0, 0, 0.3282], ["Zn", "4j", 0.5, 0, 0.1629]], "relaxed_in": "r²SCAN", "starting_structure": "a calculated one from the Open Quantum Materials Database"}, "ground_state": {"method": "r²SCAN", "program": "our DFT code", "energy_above_hull_meV_per_atom": 10, "magnetic_order": "none"}, "notes_on_the_results": {"notes": ["Within 1.5 eV of the Fermi level the density of states, per eV and atom and averaged over about 0.1 eV, is highest (0.99) at the upper end of that range. Within 1.5 eV of the Fermi level it is lowest (0.27) at −0.20 eV.", "The remaining notes are on the crystal's structure and ground state.", "The crystal lies 10 meV per atom above another structure of this formula, one built by analogy with a form of LuPtZn, in space group P6_3/mmc."]}, "run_times": {"this_property": ["Our DFT code, r²SCAN single point with density of states (6 atoms, 11×11×11 k-mesh, 19×19×19 k-mesh for the density of states): 28 s on 16 vCPUs (AMD EPYC)."]}}